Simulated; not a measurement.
{"formula": "GeSi", "space_group": "F-43m", "property": "point defect", "of": {"defect": "S on Ge's site"}, "method": {"name": "HSE06 supercell at one k-point, with the atoms relaxed from where r²SCAN left them after a search in PBEsol, and corrected for its size, with r²SCAN's changes of energy in a larger supercell of 128 atoms", "program": "VASP 6.6.1, with our DFT code for the band gap and the permittivities, our DFT code for the step to the valence-band top, and pydefect 0.10.1 for the correction", "known_error": "This sort of defect wasn't checked systematically, but donors' levels deeper than 0.1 eV were 0.3 eV from measured ones on average, and anion vacancies' 0.5 eV; those tests had no larger supercell and no relaxation in the hybrid. This method failed a later check on impurities of many sorts, though it would have passed without the cases in Ge. It missed 11 of 52 measured levels, and we allowed at most a fifth. With each missed one put at a band edge, it was off by 17% of the gap on average, and a guess of mid-gap by 24%. That leaves out 54 more, which it hadn't settled or hadn't been run for. Of the 33 in hosts other than Ge it missed 2, and was off by 9%, against that guess's 24%. Any check of this hybrid's levels against measurement, here or in the notes, used r²SCAN's step from the supercell's highest filled level to the valence-band top. None was repeated with the hybrid's own step, which is used here. That step is calculated in our DFT code, and is taken to be the same in VASP."}, "notes": ["Charges from +2 to 0 were calculated, in a supercell of 54 atoms whose images lie 11.8 Å apart. There, at one mean-value k-point, away from Γ, VASP relaxed eleven defect structures with PBEsol, and then, with r²SCAN, the best at each charge that the defect held. A relaxation stops, often at its first step in the second functional, once it is predicted to gain under 4 meV more in the first or 8 meV in the second, and that gain is counted. One that runs out of steps may have up to 50 meV left. The size correction (after Kumagai and Oba) uses a static permittivity of 13.0.", "Only the nearest neighbours are listed, so longer bonds may be left out."], "caution": "Some of these results are doubtful; see the notes after them.", "structure": {"cell": {"a": 5.545}, "sites": [["Ge", "4a", 0, 0, 0], ["Si", "4c", 0.25, 0.25, 0.25]], "relaxed_in": "r²SCAN", "starting_structure": "a calculated one from the Materials Project"}, "values": {"host_band_gap_eV": 1.1, "stable_charges": [2, 1, 0], "further_charges_may_be_stable": true, "transition_levels": [{"charges": "+2/+1", "above_valence_band_eV": 0.33, "below_conduction_band_eV": 0.77}, {"charges": "+1/0", "above_valence_band_eV": 0.76, "below_conduction_band_eV": 0.34}], "capture_of_a_carrier": {"charge_before": 0, "captures": "hole", "zero_phonon_line_eV": 0.76, "relaxation_energy_eV": 0.07, "mean_phonon_energy_meV": null, "huang_rhys_factor": null, "classical_barrier_to_nonradiative_capture_eV": null, "emission_peak_if_radiative_eV": 0.68, "emission_width_at_300_K_eV": 0.15}}, "ground_state": {"method": "r²SCAN", "program": "our DFT code", "energy_above_hull_meV_per_atom": 13, "magnetic_order": "none"}, "notes_on_the_results": {"notes": ["VASP then relaxed the perfect cell and three of the defect's structures in HSE06, on the same lattice. The perfect cell's atoms hardly moved. The valence-band top is the perfect cell's highest level, moved by HSE06's own step from its k-point to the true top, and the gap of 1.1 eV is HSE06's by our DFT code. The step from the perfect cell's highest filled level to the valence-band top is 0.26 eV, by two HSE06 runs in our DFT code on r²SCAN's structures: the perfect supercell at its one k-point, and the crystal's own cell on a k-mesh. Having only one k-point shifts that level, usually downwards through the exact exchange, and counting the step from it cancels that error.", "With r²SCAN, VASP also relaxed the states that are stable or nearly so in a larger supercell, of 128 atoms whose images lie 15.7 Å apart, and corrected them likewise. That changed their energies by −0.04 eV at +2, +0.07 eV at +1 and +0.09 eV at 0. HSE06 wasn't run in that cell, and its energies at those charges are given the same changes. A still larger cell might move a level by up to as much again, either way.", "As the Fermi level rises through the gap, the defect's charge goes from +2 to +1, then 0. (+2/+1) lies 0.33 eV above the valence-band top and 0.77 eV below the conduction-band bottom. (+1/0) lies 0.76 eV above the valence-band top and 0.34 eV below the conduction-band bottom. No negative state was found to be stable in the gap.", "Counting from the valence-band top, the study from r²SCAN's energies, in the same gap, has (+2/+1) at 0.25 eV; (+1/0) at 0.73 eV.", "At a charge of +2, it has 4 Si at 2.42 to 2.48 Å, where Ge had 4 Si at 2.40 Å. At a charge of +1, with one unpaired electron and 65% of the atoms' spin on two Si and one S, it has 4 Si at 2.40 to 2.50 Å, where Ge had 4 Si at 2.40 Å. At a charge of 0, it has 4 Si at 2.37 to 2.50 Å, where Ge had 4 Si at 2.40 Å.", "The defect's own relaxation in HSE06 gained 0.00 eV at +2, 0.00 eV at +1 and 0.00 eV at 0.", "At a charge of 0 the defect can capture a hole from the valence-band top, which frees 0.76 eV. The atoms then move, and give 0.07 eV to phonons, so the emission peaks at 0.68 eV. They relax too little within the cell for the phonons' energy to be told from noise, but by a classical estimate the band is 0.15 eV wide at half its height at 300 K. As it came, that energy is 34 meV, for a Huang–Rhys factor of 2.2, which is only for information. The two states' parabolas cross 1.5 eV up, which is the classical barrier to capture without light. Any error in HSE06's gap passes into these energies. With so little relaxation the barrier can't be told from noise either. In our one test, HSE06 put the emission of C in GaN 0.6 eV too low.", "No run was made at a negative charge, since the search stops where PBEsol shows no level of the defect's own for more electrons, so such a state isn't ruled out.", "Another form of this crystal is 5 meV per atom lower, so this one may be unstable to a distortion that this supercell can't hold.", "The remaining notes are on the crystal's structure and ground state.", "At its size, the gap in r²SCAN is typically 20 to 40% too narrow, by our tests, and can be under half the real one."]}, "run_times": {"this_property": ["Our DFT code, r²SCAN single point (2 atoms, 6×6×6 k-mesh): 2 s on 4 vCPUs (AMD EPYC 9R05).", "Our DFT code, HSE06 single point with band energies (2 atoms, 7×7×7 k-mesh, bands at 3 k-points): 6 s on 16 vCPUs (AMD EPYC).", "Our DFT code, r²SCAN single point with band energies (2 atoms, 432 k-points, bands at 4 k-points): 3 s on 4 vCPUs (Intel Xeon 6975P-C).", "Our DFT code, r²SCAN DFPT Γ-point phonons, permittivity and Born charges with their ground state (2 atoms, 7×7×7 k-mesh, 10×10×10 k-mesh for the density and further k-points of its own for the field's response): 12 s on 4 vCPUs (Intel Xeon 6975P-C).", "pydefect, finite-size charge corrections, 13 runs: 1 to 4 s each on 4 vCPUs, summing to 27 s.", "Our DFT code, HSE06 single point of the perfect supercell for the step to the valence-band top (54 atoms, 1 k-point): 18 s on 16 vCPUs (Intel Xeon).", "Our DFT code, HSE06 single point with band edges for the step to the valence-band top (2 atoms, 576 k-points): 9 s on 16 vCPUs (Intel Xeon).", "Its runs, timed or not, include those on the perfect crystal, and the semilocal search for the defect's structures."]}}